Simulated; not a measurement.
{"film": "amorphous In–Ga–Zn oxide (In:Ga:Zn = 5:1:6)", "defect": "one added H", "method": "Plane-wave PAW DFT in VASP 6.6.1, with the potentials In_d, Ga_d_GW, Zn, O and H, at 450 eV, in a periodic amorphous cell of about 72 metal atoms, made self-consistent at the one k-point (¼, ¼, ¼). Each run begins with a rough one in PBEsol, which in a charged cell gives a BRMIX warning, as it starts from neutral atoms. Every run is a single point at a structure that r²SCAN relaxed in our DFT code, in a cell that a learned potential had quenched. A defect's structure is a minimum from a search about one site. It needn't be the lowest there, nor its charge the stable one. The cell has one defect for about 100 O, and a uniform background cancels any charge. Its O are matched to the perfect film's by the least movement, which also names any vacant site, and a distance from the defect is from the nearest of that site and its H. r²SCAN and LAK are meta-GGAs, and HSE06 is a screened hybrid. A shift is a core electron's binding energy, as XPS sees it, less its element's mean in the perfect cell. An initial-state shift has no hole, and is that of the depth of r²SCAN's 1s level, for the metals too. A shift with the hole comes from the cost in total energy of taking an electron from one atom's O 1s, In 3d, Ga 2p or Zn 2p shell and out of the cell, while the valence electrons relax, without spin, and the atoms and the other core electrons are held. That cost less the 1s level's depth is set against its mean over eight O, or two atoms of that metal, drawn at random from the perfect cell, and the difference is added to the initial-state shift. A defect's cell is aligned with the perfect one on the levels of the half of the atoms that lie furthest from the defect. The atoms described are any hydroxyl's O, the nearest metal to any H on metal and, where electrons are trapped, the nearby metal or pair of metals whose spheres gain most s electrons in r²SCAN. Beside an H, those must also match the metals that hold the electrons in our DFT code. If that leaves no O or no metal, the most changed one is added, which is that within 4 Å whose 1s level the defect moves most, up or down. In, Ga and Zn count as bonded to O within 2.65, 2.35 and 2.5 Å, and to H within 2.45, 2.2 and 2.25, and H to O within 1.3.", "film's_making": "The film is modelled by 7 cubic, periodic and stoichiometric cells of 162 atoms, with no surface and no hydrogen of their own. A learned potential cooled each from a melt, at 10 K/ps from 1,900 to 700 K, at no pressure. 1 more of this film's cells was dropped for beginning to crystallise. r²SCAN relaxed the cells to zero pressure, though a cube keeps a shear stress of about 1 GPa, and aged them: it put a vacancy (neutral, and +2) or a proton at each O, or a hydride beside each metal atom, relaxed, undid that and relaxed again, and kept any form that was over 0.04 eV lower with no O–O or metal–metal bond. A wider search can still find lower ones. A sputtered or ALD film isn't made so, and its structure may differ.", "known_errors": "An initial-state shift can have the wrong sign beside a defect: in our first 450 or so defects, r²SCAN's hole added 0.4 to 1.0 eV at a hydroxyl, and took 0.3 to 1.0 eV from a metal with trapped electrons, 0.2 ± 0.1 from a hydride's metal and 0.1 ± 0.2 from an O beside a vacancy. Beside a charged defect that was alone, with no free carriers, the shifts would be roughly 0.2 eV higher for each positive charge and lower for each negative one, which can be 100% of them, and that isn't added. The few drawn atoms leave the zero of the shifts with a hole unsure by about 0.04 eV, or 8% of a shift of 0.5 eV. In five defects' cells, a cutoff of 600 eV or four k-points moved r²SCAN's shifts by at most 0.01 eV, or 2% of their mean size. Between gases, such shifts were within about 5% of those of PySCF with all electrons, though each metal had only two or three gases. No larger cell was tried, and no second code has repeated a film.", "lab_check": "Against hydroxyls' measured O 1s shifts in eight crystalline hydroxides and oxyhydroxides, r²SCAN's were 14% (0.16 eV) off on average, mostly too small, which passes our bar of 25%. LAK's and HSE06's were 12% off. In amorphous InGaZnO₄, ZnGa₂O₄ and ZnAl₂O₄, seven separations of O 1s from a metal's line, less the same in that metal's own oxide, were 92% (0.23 eV) off in r²SCAN, which misses that bar, though the sources themselves scatter by 0.1 to 0.3 eV. The shifts of metal–metal bonds in GaSe and InSe had the right sign and were 33% too small, but are too few for a test. No shift at a vacancy or a hydride was checked.", "series": "XPS shifts: added H atoms in amorphous In–Ga–Zn oxide (In:Ga:Zn = 5:1:6)", "cell": {"name": "cell 7, site 139", "atoms_with_no_defect": "In30 Ga6 Zn36 O90", "side_Å": 12.73, "film's_density_g/cm³": 6.14}, "charge": "−1", "hydrogen_is": "H on metal", "atoms_within_4_Å_of_the_defect_or_described_below,_by_their_numbers_in_this_cell,_xyz_in_Å": "H 162: 0.00 0.00 0.00; In 25: 0.46 0.92 -1.56; In 24: -1.50 -1.05 0.98; O 139: -2.18 1.22 0.65; O 90: -0.26 -2.57 0.18; O 76: 0.66 -1.09 -2.36; O 146: 0.85 2.55 -0.14; Zn 58: -0.71 2.44 1.03; O 130: -2.47 -1.09 -0.99; Zn 55: -0.80 -2.23 -1.64; O 77: 2.64 0.48 -1.09; O 111: -0.61 -0.85 2.85; O 99: -1.62 1.43 -2.14; In 8: 2.32 -1.69 -1.05; Ga 30: -2.86 0.75 -1.01; Zn 70: 2.60 1.75 0.45; O 128: 2.55 0.56 1.98; O 140: -0.15 1.96 2.92; Ga 33: 1.50 1.22 3.33; Zn 41: -1.81 0.68 3.44; O 132: 0.57 2.23 -3.23; O 155: -3.17 -0.50 2.37", "about_this_form": ["This form came from a search for H on metal, which usually isn't the lowest at this charge: in r²SCAN a hydroxyl beside a metal–metal bond is often lower."], "atoms": [{"line": "O 1s of atom 90", "is": "the most changed O within 4 Å", "neighbours_(and_how_many_O_each_metal_has)": "Zn at 1.93 Å (4 O), In at 2.13 Å (6 O), In at 2.20 Å (5 O)", "from_the_defect_Å": 2.59, "in_the_perfect_film": "Zn at 2.04 Å (4 O), In at 2.11 Å (6 O), In at 2.30 Å (6 O), In at 2.36 Å (6 O)", "moved_from_there_Å": 1.66, "initial-state_shift_in_r²SCAN_eV": -0.75, "of_which_the_change_from_the_perfect_film_eV": -0.52, "shift_with_the_hole_eV": {"r²SCAN": -0.91, "LAK": -0.92, "HSE06": -0.95}}, {"line": "In 3d of atom 25", "is": "the nearest metal to an H on metal", "neighbours": "O at 2.12, 2.17, 2.20, 2.21 and 2.27 Å; H at 1.87 Å; nearest metal Zn at 2.92 Å", "from_the_defect_Å": 1.87, "in_the_perfect_film": "O at 2.11, 2.13, 2.17, 2.19, 2.25 and 2.36 Å; nearest metal Zn at 2.89 Å", "moved_from_there_Å": 0.11, "initial-state_shift_in_r²SCAN_eV": -0.06, "of_which_the_change_from_the_perfect_film_eV": 0.01, "shift_with_the_hole_eV": {"r²SCAN": -0.16, "LAK": -0.18, "HSE06": -0.19}}], "other_atoms_within_4_Å": {"columns": "the atom (and its neighbours), its distance from the defect in Å, its initial-state shift in r²SCAN, and the change in that from the perfect film, in eV", "rows": ["In 24 (6 O and 1 H, was 6 O) 2.08 -0.09 -0.10", "O 139 (InGaZn2) 2.58 0.06 -0.09", "O 76 (In3Zn) 2.68 0.49 0.52", "O 146 (InZn3) 2.69 0.08 -0.14", "Zn 58 (4 O) 2.74 0.07 0.16", "O 130 (InGaZn2) 2.87 0.64 -0.07", "Zn 55 (4 O) 2.88 0.07 -0.36", "O 77 (In3Zn) 2.89 0.16 0.09", "O 111 (In3Zn) 3.03 -0.40 -0.07", "O 99 (In2GaZn) 3.04 0.15 -0.08", "In 8 (5 O, was 6 O) 3.06 0.23 0.37", "Ga 30 (4 O) 3.13 0.24 -0.05", "Zn 70 (4 O) 3.17 -0.06 0.09", "O 128 (Ga2Zn) 3.28 0.43 0.04", "O 140 (InGaZn2, was GaZn2) 3.52 0.05 0.19", "Ga 33 (4 O) 3.85 -0.10 0.04", "Zn 41 (5 O) 3.95 -0.19 0.02", "O 132 (In2Zn2) 3.96 -0.27 0.09", "O 155 (In3Zn) 3.99 -0.69 -0.03"]}, "initial-state_shifts_in_r²SCAN_of_the_cell's_90_O": {"mean_change_from_the_perfect_film_of_the_12_within_4_Å_eV": -0.01, "greatest_eV": {"here": 0.64, "at_the_same_sites_in_the_perfect_film": 0.75}, "number_over_+0.8_eV": {"here": 0, "at_the_same_sites_in_the_perfect_film": 0}}, "rough_addition_to_the_shifts_beside_the_defect_if_it_were_alone,_with_no_background_or_free_carriers,_as_a_point_charge_in_the_film's_calculated_static_permittivity_eV": -0.19, "mean_seconds_for_one_hole_on_16_vCPUs,_with_the_last_two_starting_from_r²SCAN's_orbitals": {"the start in PBEsol": 274, "r²SCAN": 476, "LAK": 609, "HSE06": 3038}, "run_times": ["r²SCAN ground state, with core levels and field gradients, in VASP, 2 runs (162 to 163 atoms): 570 to 623 s each on 16 vCPUs (AMD EPYC, Intel Xeon).", "single points with a core hole in r²SCAN, then LAK, then HSE06, in VASP, 2 runs (163 atoms): 3,727 to 5,072 s each on 16 vCPUs (AMD EPYC).", "LAK ground state, with core levels and field gradients, in VASP (163 atoms): 1,018 s on 16 vCPUs (AMD EPYC).", "HSE06 ground state, with core levels and field gradients, in VASP (163 atoms): 4,331 s on 16 vCPUs (Intel Xeon)."]}